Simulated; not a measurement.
{"formula": "Cs3Mn2Cl2F5", "space_group": "I4/mmm", "property": "refractive index and optical absorption", "method": {"name": "r²SCAN+U by independent particles, moved to HSE06's gap, without excitons, local fields, phonons or spin–orbit coupling", "program": "dft", "known_error": "We have no test on magnets, and in our tests on 54 other crystals with direct gaps over 1.2 eV, it missed the refractive index measured below the gap by 3% on average."}, "notes": ["In a magnet one shift for all transitions is crude, and those within an ion's own shell, which colour many such crystals, are missing.", "The onsets share the error of HSE06's gap. We have no test on such salts of divalent manganese, and in our tests on ten ionic halides without moments, to which it gave 4 to 6 eV, HSE06 was 1.1 to 2.6 eV narrower than the measured band gap.", "The remaining notes are on the crystal's structure and ground state.", "In our tests on five chlorides and bromides, the gap in r²SCAN with a U was up to 1.5 eV too narrow. We have tested no fluoride, whose gap may be several eV too narrow.", "r²SCAN+U can choose the wrong magnetic order, or give one to a crystal that really has none."], "structure": {"cell": {"a": 4.556, "c": 24.815}, "sites": [["Cs", "2a", 0, 0, 0], ["Cs", "4e", 0, 0, 0.1689], ["Mn", "4e", 0, 0, 0.4159], ["Cl", "4e", 0, 0, 0.3147], ["F", "2b", 0, 0, 0.5], ["F", "8g", 0, 0.5, 0.0833]], "relaxed_in": "r²SCAN+U (U = 1.7 eV on Mn)", "starting_structure": "a calculated one from the Alexandria database"}, "values": {"refractive_index_at_long_wavelengths": 1.62, "electronic_permittivity": 2.62, "refractive_index_at_589_nm": 1.63, "refractive_index_at_589_nm_by_polarisation": {"across c": 1.63, "along c": 1.64}, "birefringence_at_long_wavelengths": 0.014, "birefringence_at_589_nm": 0.015, "abbe_number": 59, "onset_of_direct_absorption_at_1_per_μm_eV": 6.46, "onset_above_band_gap_eV": 0.64, "onset_of_direct_absorption_at_10_per_μm_eV": 7.19, "direct_absorption_at_589_nm_per_μm": 0, "efficiency_of_an_ideal_solar_cell_0.5_μm_thick_by_direct_absorption_percent": 0.0}, "ground_state": {"method": "r²SCAN+U", "program": "dft", "energy_above_hull_meV_per_atom": 54, "magnetic_order": "antiferromagnetic"}, "notes_on_the_results": {"notes": ["Every transition is moved up by 0.90 eV, which makes the least direct gap 5.88 eV, as in HSE06. The band gap in HSE06 is 5.81 eV, and without phonons nothing is absorbed between the two.", "The transition across r²SCAN+U's least direct gap is forbidden or nearly so: its Kane energy 2|p|²/m is under 0.01 eV. The first transition at that point whose mean Kane energy is 1 eV or more lies 1.55 eV higher.", "Direct absorption that is under 1 per μm, but can still matter in a thick piece, begins at the least direct gap of 5.88 eV.", "Some polarisation reaches 1 per μm at 6.14 eV, and at 6.51 eV all of them do, a spread of 0.37 eV. By axis, it is first reached at 6.50 eV across c and 6.14 eV along c.", "Up to 13 eV, the mean ε₂, smoothed by 0.1 eV, has peaks of 0.90 at 7.3 eV, 2.2 at 9.0 eV and 3.2 at 11.3 eV."]}, "run_times": {"this_property": ["HSE06 single point with band energies (24 atoms, 15 k-points, bands at 7 k-points, spin-polarised): 20 s on 16 vCPUs (AMD EPYC).", "r²SCAN+U single point with independent-particle optics (24 atoms, 72 k-points, 36-point k-mesh for the optics, 223 bands, k·p interpolation between the k-points, spin-polarised): 52 s on 16 vCPUs (AMD EPYC).", "r²SCAN+U single point with independent-particle optics (24 atoms, 72 k-points, 1 k-point for the optics, 77 empty bands, spin-polarised): 30 s on 16 vCPUs (AMD EPYC).", "Together these used 27 vCPU-minutes."]}}